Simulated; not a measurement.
{"formula": "CaMgPb", "space_group": "Pnma", "property": "Bader charges", "method": {"name": "r²SCAN, with Bader's analysis of the density", "program": "our DFT code", "known_error": "In our tests on over 100 crystals, our DFT code's and VASP's mean charges of an element differed by 0.01 e in the median, and by about 0.3 e at most, in perchlorates, where our DFT code's match a calculation with all the electrons."}, "notes": ["A Bader charge is not an oxidation state: in a salt it's usually smaller, and in an alloy it also counts how the atoms share the space.", "Our own script averages the atoms' charges, and gives any maximum of the density on a bond between two like atoms of a non-metal or metalloid to those atoms.", "Electrons between the atoms, as in an electride, count as an atom's unless the density has a maximum there.", "The values leave out spin–orbit coupling."], "caution": "The crystal's structure or ground state is in some doubt; see the notes after the results.", "structure": {"cell": {"a": 7.933, "b": 4.728, "c": 8.878}, "sites": [["Ca", "4c", 0.021, 0.25, 0.1828], ["Mg", "4c", 0.1406, 0.25, 0.561], ["Pb", "4c", 0.2629, 0.25, 0.8825]], "relaxed_in": "r²SCAN", "starting_structure": "a calculated one from the Materials Project"}, "values": {"mean_charges_e": {"Ca": 1.36, "Mg": 1.4, "Pb": -2.76}, "mean_basin_volumes_Å3": {"Ca": 16.3, "Mg": 9.2, "Pb": 57.8}}, "ground_state": {"method": "r²SCAN", "program": "our DFT code", "energy_above_hull_meV_per_atom": 0, "magnetic_order": "none"}, "notes_on_the_results": {"notes": ["The remaining notes are on the crystal's structure and ground state.", "The ground state's bands, in r²SCAN, touch or overlap only slightly, and that functional can close a real gap.", "Spin–orbit coupling takes the ground state's density of states at the Fermi level from 0.04 to 0.13 per eV per atom."]}, "run_times": {"this_property": ["Our DFT code, r²SCAN single point with Bader charges (12 atoms, 280 k-points): 18 s on 16 vCPUs (AMD EPYC)."]}}